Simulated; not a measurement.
{"formula": "EuTe", "space_group": "Fm-3m", "property": "the optical frequencies, with the atoms that move in each", "method": {"name": "lattice dynamics at Γ, starting from the crystal as relaxed in B3LYP", "program": "our DFT code", "run_in": "B3LYP", "as_run": ["Our DFT code calculated the vibrations at Γ by perturbation theory in B3LYP, for the relaxed crystal, in its magnetic order and averaged over that order's domains. The force constants come from a coarser k-mesh than usual, on which soft polar vibrations come out too soft."], "in_general": "The harmonic frequencies at the zone centre of the primitive cell are calculated in the ground state's own method and magnetic order, for a metal or an insulator. They leave out the longitudinal shift, anharmonicity and the rest of the zone, so they can't show that a crystal is stable. Against 15 or more crystals' measurements, r²SCAN's and HSE06's highest frequency was typically 2 or 3% off, more if soft. Our DFT code gives the force constants, or VASP the forces on displaced atoms, from which our own scripts take them. The scripts impose the crystal's symmetry and the acoustic sum rule, and find the modes."}, "notes": ["Our DFT code calculated the vibrations at Γ by perturbation theory in B3LYP, for the relaxed crystal, in its magnetic order and averaged over that order's domains. The force constants come from a coarser k-mesh than usual, on which soft polar vibrations come out too soft."], "structure": {"cell": {"a": 6.737}, "sites": [["Eu", "4a", 0, 0, 0], ["Te", "4b", 0.5, 0.5, 0.5]], "relaxed_in": "B3LYP", "starting_structure": "a measured one from the Crystallography Open Database"}, "values": {"lowest_optical_vibration_at_Γ_in_cm⁻¹": 92, "highest_vibration_at_Γ_without_the_longitudinal_shift_in_cm⁻¹": 92}, "notes_on_the_results": {"notes": ["Optical vibrations at Γ in cm⁻¹: 92 (×3). Its kinetic energy is 54% Te and 46% Eu. In a polar crystal these are the transverse frequencies.", "Each element's frequency in cm⁻¹, if one of its atoms moved in every primitive cell, all in step, with the other atoms held, as a root mean square over sites and directions: Eu 62 and Te 68. The root mean square of all the frequencies at Γ, with the three acoustic ones as zero, is 65 cm⁻¹."]}, "run_times": {"this_calculation": ["Our DFT code, B3LYP DFPT Γ-point phonons with their ground state (4 atoms, 64 k-points, spin-polarised): 5.3 min on 32 vCPUs (AMD EPYC)."]}}